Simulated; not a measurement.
{"formula": "CdSe", "space_group": "F-43m", "property": "the elastic constants, and the bulk, shear and Young's moduli", "method": {"name": "small strains, starting from the crystal as relaxed in AM05", "program": "VASP 6.6.1", "run_in": "AM05", "as_run": ["VASP strained the relaxed crystal, in AM05."], "in_general": "The cell is strained slightly along each independent direction, its atoms are relaxed, and the elastic constants are read from the stresses, in the ground state's own method and magnetic order. The moduli are Hill's means for a dense polycrystal at 0 K. They say how a perfect crystal gives at first, and nothing of when it yields or breaks. Our DFT code, VASP or ABINIT gives the forces and stresses, and our own scripts fit the constants to them. Outside our DFT code they also relax the atoms, and they correct VASP's stress for its cutoff."}, "notes": ["VASP strained the relaxed crystal, in AM05."], "values": {"bulk_modulus_in_GPa": 49, "shear_modulus_in_GPa": 16, "Young's_modulus_in_GPa": 44}, "structure": {"cell": {"a": 6.104}, "sites": [["Cd", "4a", 0, 0, 0], ["Se", "4c", 0.25, 0.25, 0.25]], "relaxed_in": "AM05", "starting_structure": "a calculated one from the Materials Project"}, "notes_on_the_results": {"notes": ["Elastic constants in GPa (atoms relaxed under strains of about 1%): C₁₁ = 61.9, C₁₂ = 42.8, C₄₄ = 23.6.", "A polycrystal, by Hill's mean: bulk modulus 49.2 GPa, shear modulus 16.4 GPa, Young's modulus 44.3 GPa, Poisson's ratio 0.35."]}, "run_times": {"this_calculation": ["The learned potential PET-OMat, finite-difference Hessian to precondition DFT's relaxation, 2 runs (2 atoms): 10 s each on 4 vCPUs (Intel Xeon).", "VASP, AM05 relaxation in a fixed cell for the elastic constants, 2 runs (2 atoms, 1,024 k-points, 3 steps): 44 to 57 s each on 16 vCPUs.", "Together these used 28 vCPU-minutes."]}}